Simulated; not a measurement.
{"formula": "Rb2LiCrI6", "space_group": "C2/m", "property": "phonon spectrum", "method": {"name": "harmonic phonons by finite displacements in r²SCAN+U+rVV10", "program": "The DFT code for the forces and phonopy 4.13 for the interpolation, with our own scripts for the force constants and sums", "known_error": "In our tests of r²SCAN on magnetic insulators, mostly with a U, the highest optical frequency at Γ, without any longitudinal shift, was typically 1% from the measured one and at worst 35% (17 crystals), and the entropy, which lacks the spins' part, up to 22% too low (4)."}, "notes": ["The force constants are from frozen waves at 6 distinct wavevectors, on a superlattice that is at least 14 Å across.", "The LO–TO splitting is from Born charges and ε∞ found by perturbation theory with PBEsol+U, on the crystal as relaxed in PBEsol+U, with a U of 2.8 eV on Cr, so the longitudinal modes and the highest frequency are less sure than the rest.", "The optical frequencies at Γ are without the shift of the longitudinal modes.", "The sums over the modes are given whether or not the crystal survives to each temperature, and leave out anharmonicity, thermal expansion and the spins' part.", "An instability between the calculated wavevectors could be missed, as could a weak one to a uniform strain.", "The Debye temperature is that of a Debye spectrum with the same mean frequency, and can lie far from the usual one, which rests on the sound waves.", "The dispersion's lines are in the reciprocal axes of the conventional cell, and run from Γ up to the wave that doubles the primitive cell. A point with * is interpolated, which is least sure for the lowest branches, and can make a real mode imaginary. At ζ = 0 the longitudinal modes have their shift for that direction.", "Wavevectors q are in the reciprocal axes of the conventional cell.", "The values leave out spin–orbit coupling.", "The remaining notes are on the crystal's structure and ground state.", "In our tests on five chlorides and bromides, the gap in r²SCAN with a U was up to 1.5 eV too narrow.", "With spin–orbit coupling a gap in r²SCAN+U+rVV10 is usually too narrow, so it needn't be nearer the real one than the gap without.", "r²SCAN+U+rVV10 can choose the wrong magnetic order, or give one to a crystal that really has none."], "caution": "The crystal's structure or ground state is in some doubt; see the notes after the results.", "values": {"has_imaginary_modes": false, "highest_frequency_cm-1": 291, "optical_frequencies_at_gamma_cm-1": [14, 25, 36, 43, 47, 47, 50, 52, 62, 67, 71, 73, 77, 79, 85, 87, 93, 98, 100, 102, 126, 174, 188, 202, 230, 233, 272], "highest_longitudinal_frequency_at_gamma_cm-1": 291, "frequencies_at_zone_boundary_cm-1": {"q = (1/2, 1/2, 0)": [15, 23, 24, 32, 34, 43, 46, 49, 50, 57, 57, 61, 67, 68, 74, 79, 79, 85, 87, 92, 96, 98, 105, 122, 175, 188, 199, 230, 240, 267], "q = (0, 0, 1/2)": [16, 18, 19, 24, 36, 40, 45, 45, 46, 49, 51, 57, 62, 68, 72, 77, 81, 87, 88, 89, 96, 98, 106, 125, 189, 209, 215, 218, 232, 285], "q = (1, 0, 0)": [22, 24, 27, 38, 39, 40, 44, 47, 50, 51, 58, 58, 69, 70, 70, 74, 76, 83, 89, 94, 97, 97, 106, 122, 175, 188, 199, 228, 244, 267], "q = (1/2, 1/2, 1/2)": [25, 25, 31, 36, 38, 44, 46, 50, 51, 52, 56, 61, 62, 64, 75, 77, 81, 82, 87, 89, 97, 99, 103, 121, 192, 208, 211, 218, 223, 266], "q = (1, 0, 1/2)": [30, 31, 33, 35, 36, 43, 45, 46, 48, 49, 55, 63, 66, 67, 70, 76, 78, 84, 88, 90, 96, 99, 103, 121, 187, 210, 214, 217, 226, 266]}, "dispersion_cm-1": {"(ζ, 0, 0)": {"ζ = 0": [0, 0, 0, 14, 25, 43, 43, 47, 47, 50, 52, 62, 71, 72, 75, 77, 79, 87, 87, 93, 98, 100, 101, 126, 174, 188, 202, 230, 243, 273], "ζ = 1/2*": [14, 16, 22, 28, 32, 39, 44, 47, 50, 51, 54, 60, 70, 71, 72, 76, 78, 85, 87, 94, 98, 99, 104, 124, 174, 188, 201, 229, 243, 270], "ζ = 1": [22, 24, 27, 38, 39, 40, 44, 47, 50, 51, 58, 58, 69, 70, 70, 74, 76, 83, 89, 94, 97, 97, 106, 122, 175, 188, 199, 228, 244, 267]}, "(0, ζ, 0)": {"ζ = 0": [0, 0, 0, 14, 25, 36, 43, 47, 50, 50, 62, 62, 67, 73, 73, 77, 79, 85, 87, 93, 98, 100, 101, 126, 175, 188, 202, 233, 237, 272], "ζ = 1/2*": [15, 25, 27, 34, 36, 39, 44, 48, 52, 53, 57, 63, 67, 68, 75, 78, 80, 85, 87, 92, 94, 100, 105, 121, 176, 188, 199, 233, 237, 267], "ζ = 1": [22, 24, 27, 38, 39, 40, 44, 47, 50, 51, 58, 58, 69, 70, 70, 74, 76, 83, 89, 94, 97, 97, 106, 122, 175, 188, 199, 228, 244, 267]}, "(0, 0, ζ)": {"ζ = 0": [0, 0, 0, 14, 25, 39, 43, 47, 47, 50, 52, 62, 70, 71, 76, 77, 79, 86, 87, 93, 98, 100, 102, 126, 174, 188, 224, 230, 233, 290], "ζ = 1/4*": [9, 11, 19, 23, 30, 40, 40, 45, 47, 48, 50, 59, 65, 69, 74, 80, 81, 86, 88, 91, 97, 98, 104, 125, 181, 195, 225, 227, 229, 288], "ζ = 1/2": [16, 18, 19, 24, 36, 40, 45, 45, 46, 49, 51, 57, 62, 68, 72, 77, 81, 87, 88, 89, 96, 98, 106, 125, 189, 209, 215, 218, 232, 285]}}, "density_of_states": {"bin_width_cm-1": 20, "percent_of_modes": [2, 15, 21, 17, 18, 4, 3, 0, 1, 4, 5, 6, 0, 3, 0]}, "mean_frequency_cm-1": 95, "mean_frequency_by_element_cm-1": {"Rb": 51, "Li": 217, "Cr": 199, "I": 72}, "debye_temperature_of_the_mean_frequency_K": 182, "widest_gap_cm-1": 48, "branch_groups": [{"branches": 23, "range_cm-1": [0, 106], "kinetic_energy_percent": {"I": 72, "Rb": 26}}, {"branches": 1, "range_cm-1": [120, 126], "kinetic_energy_percent": {"I": 99}}, {"branches": 5, "range_cm-1": [174, 244], "kinetic_energy_percent": {"Cr": 51, "Li": 41}}, {"branches": 1, "range_cm-1": [264, 291], "kinetic_energy_percent": {"Li": 88}}], "zero_point_energy_meV_per_atom": 17.7, "vibrational_free_energy_meV_per_atom": {"50 K": 15, "100 K": 5, "200 K": -31, "298 K": -78, "600 K": -266, "1000 K": -576}, "vibrational_entropy_J_per_K_mol_atoms": {"50 K": 13.0, "100 K": 25.6, "200 K": 41.1, "298 K": 50.7, "600 K": 67.9, "1000 K": 80.6}, "isochoric_heat_capacity_J_per_K_mol_atoms": {"50 K": 15.3, "100 K": 20.7, "200 K": 23.6, "298 K": 24.3, "600 K": 24.8, "1000 K": 24.9}, "isochoric_specific_heat_at_298_K_J_per_g_K": 0.245, "mean_on_site_force_constant_N_per_m": {"Rb": 15, "Li": 20, "Cr": 131, "I": 48}, "rms_displacement_along_one_axis_at_298_K_Å": {"Rb": 0.227, "Li": 0.204, "Cr": 0.138, "I": 0.175}, "rms_displacement_along_one_axis_at_0_K_Å": {"Rb": 0.067, "Li": 0.111, "Cr": 0.048, "I": 0.05}, "rms_displacement_by_axis_at_298_K_Å": {"Rb": {"a": 0.244, "b": 0.218, "c": 0.236}, "Li": {"a": 0.205, "b": 0.222, "c": 0.179}, "Cr": {"a": 0.136, "b": 0.135, "c": 0.143}, "I": {"a": 0.177, "b": 0.176, "c": 0.171}}}, "structure": {"cell": {"a": 13.514, "b": 7.971, "c": 7.006, "beta": 99.36}, "sites": [["Rb", "4i", 0.3338, 0, 0.2641], ["Li", "2a", 0, 0, 0], ["Cr", "2c", 0, 0, 0.5], ["I", "4i", 0.1672, 0, 0.7866], ["I", "8j", 0.0849, 0.2429, 0.2967]], "relaxed_in": "r²SCAN+U+rVV10 (U = 1 eV on Cr)", "starting_structure": "a calculated one, made by putting other elements into a structure from the Materials Project or the Crystallography Open Database and relaxing it with the learned potential PET-OMat"}, "ground_state": {"method": "r²SCAN+U+rVV10", "program": "dft", "energy_above_hull_meV_per_atom": 7, "magnetic_order": "antiferromagnetic"}, "notes_on_the_results": {"notes": ["The zone's boundary is listed only where a wave doubles the cell. The softest mode there has 82% of its kinetic energy on I and 11% on Rb, and moves the atoms mostly along c.", "The forces are those of its calculated antiferromagnetic order at 0 K.", "The remaining notes are on the crystal's structure and ground state.", "The crystal's relaxation began in space group P-3m1 with 10 atoms in the primitive cell, and didn't keep that symmetry.", "The ground state's band edges weren't searched for again with spin–orbit coupling, so its gap with that may be too wide."]}, "run_times": {"this_property": ["r²SCAN+U+rVV10 single point, 85 runs (spin-polarised): from 15 s (20 atoms, 32 k-points) to 2.1 min (40 atoms, 16 k-points) on 16 vCPUs, summing to 1.7 h.", "PBEsol+U single point (20 atoms, 18 k-points, spin-polarised): 20 s on 4 vCPUs (Intel Xeon).", "PBEsol+U relaxation, 2 runs (20 atoms, spin-polarised): 14 s (24 k-points, 6 steps) and 36 s (60 k-points, 2 steps) on 16 vCPUs.", "PBEsol+U single point with band energies, 3 runs (20 atoms, 60 k-points, spin-polarised): from 28 s (bands at 11 k-points) to 65 s (bands at 60 k-points) on 16 vCPUs (Intel Xeon), summing to 2.2 min.", "PBEsol+U DFPT permittivity and Born charges with their ground state (20 atoms, 36 k-points, further k-points of its own for the field's response, spin-polarised): 3.0 min on 16 vCPUs (Intel Xeon).", "phonopy, phonon spectrum and thermal properties from given force constants (10 atoms): 2 s on 4 vCPUs (Intel Xeon).", "phonopy, phonon density of states from given force constants (10 atoms): 1 s on 4 vCPUs (Intel Xeon).", "phonopy, phonon dispersion from given force constants (10 atoms): 1 s on 4 vCPUs (Intel Xeon).", "Together these used 29 vCPU-hours."]}}